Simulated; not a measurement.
{"formula": "Sr2ZrPd3As4", "space_group": "P-4m2", "property": "orbital make-up of the electronic states", "method": {"name": "r²SCAN, with Löwdin's projections of the states", "program": "our DFT code", "known_error": "In our tests on 61 crystals, our DFT code and VASP agreed within 0.05 eV on a centre and 1 point on a share nine times in ten, but another choice of orbitals often changes a share by 10 to 60% of itself, and typically moves a centre by 0.1 eV, or by 0.3 for an early metal's d and 0.7 for a metal's p."}, "notes": ["Our DFT code projects the states on free atoms' orbitals, made orthogonal by Löwdin's method, and our own script averages over energy, so counts and shares are approximate.", "A shell's centre is the mean energy of the middle 80% of its filled states, over all its element's atoms, and its marks are the means around their 10% and 90% points. Its count includes its share of the bonds, so a formally empty shell has one too.", "Energies are from the Fermi level, and states are counted down to −12 eV, or −17 for Zr 4d, As 4s and As 4p. A shell may have gaps between its marks, so its centre is a mean and needn't be a level. Weight in a distant band can pull a mark far out, and the centre too.", "Densities of states are of both spins, and are converged to about 5%, except beside narrow peaks and in dips. Those at the Fermi level are averaged over about 0.1 eV, so beside a steep edge they take in its tail.", "The rest of the states lies in shells that aren't named, such as most elements' outer s, or in no orbital, as between the atoms. Most metals' empty p shells aren't projected on, so their neighbours' counts and shares take in part of that weight.", "The empty d shell of Sr is projected on for the shares, and not for the counts.", "The d shell of Sr is wide enough to take in part of the neighbours' states, so its weight at the Fermi level can be too high."], "values": {"filled_shells": {"Zr 4d": {"electrons_per_atom": 3.1, "centre_eV": -2.8, "lower_mark_eV": -7.0, "upper_mark_eV": -0.7}, "Pd 4d": {"electrons_per_atom": 9.3, "centre_eV": -3.48, "lower_mark_eV": -5.2, "upper_mark_eV": -1.7}, "As 4s": {"electrons_per_atom": 1.7, "centre_eV": -11.54, "lower_mark_eV": -12.6, "upper_mark_eV": -6.2}, "As 4p": {"electrons_per_atom": 3.9, "centre_eV": -3.69, "lower_mark_eV": -5.8, "upper_mark_eV": -1.1}}, "states_at_the_fermi_level_per_eV_per_atom": 0.35, "mean_states_per_eV_per_atom_in_ranges_from_the_fermi_level": {"−1.5 to 0 eV": 0.39, "−0.3 to 0 eV": 0.17, "0 to 0.3 eV": 0.55, "0 to 1.5 eV": 0.45}, "shares_at_the_fermi_level_percent": {"Zr 4d": 38, "As 4p": 22, "Pd 4d": 17, "Sr 4d": 11, "As 4s": 3, "the rest": 8}, "states_at_the_fermi_level_per_eV_per_atom_of_its_element": {"Sr 4d": 0.2, "Zr 4d": 1.3, "Pd 4d": 0.2, "As 4s": 0.029, "As 4p": 0.19}}, "structure": {"cell": {"a": 4.412, "c": 10.805}, "sites": [["Sr", "2g", 0, 0.5, 0.2747], ["Zr", "1a", 0, 0, 0], ["Pd", "1b", 0.5, 0.5, 0], ["Pd", "2g", 0, 0.5, 0.6176], ["As", "1c", 0.5, 0.5, 0.5], ["As", "1d", 0, 0, 0.5], ["As", "2g", 0, 0.5, 0.8587]], "relaxed_in": "r²SCAN", "starting_structure": "a calculated one from the Alexandria database"}, "ground_state": {"method": "r²SCAN", "program": "our DFT code", "energy_above_hull_meV_per_atom": 70, "magnetic_order": "none"}, "notes_on_the_results": {"notes": ["Within 1.5 eV of the Fermi level the density of states, per eV and atom and averaged over about 0.1 eV, is highest (0.64) at the lower end of that range. Within 1.5 eV of the Fermi level it is lowest (0.13) at −0.15 eV."]}, "run_times": {"this_property": ["Our DFT code, r²SCAN single point with density of states, 2 runs (10 atoms, 256 k-points, 1,350-point k-mesh for the density of states): 33 to 39 s each on 16 vCPUs (AMD EPYC).", "Of these, the runs added for the analysis of the shells (methods run: r²SCAN) used 8.8 vCPU-minutes.", "Of these, the runs added for the analysis of the Fermi level (methods run: r²SCAN) used 10 vCPU-minutes.", "A calculation may also rest on runs that weren't added for it."]}}